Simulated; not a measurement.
{"formula": "CoSi2", "space_group": "Fm-3m", "property": "sound speeds, the Debye temperature, and rough estimates of the thermal conductivity", "method": {"name": "Christoffel's equation for sound, starting from the crystal as relaxed in vdW-DF2", "program": "VASP 6.6.1", "run_in": "vdW-DF2", "by_quantity": ["Debye temperature, longitudinal speed of sound, transverse speed of sound: vdW-DF2, from the elastic constants"], "in_general": "The elastic constants, from strained cells in the ground state's own method, give the speeds and the Debye temperature. Cahill's model gives the conductivity of a glass, and Slack's formula a rough one for the crystal, with no scattering calculated and the anharmonicity guessed from Poisson's ratio. In our test on 51 measured crystals, with r²SCAN's elastic constants, Slack's was typically off by a factor of 2.6, either way. The ground state's own program gives the stresses. Our own scripts fit the elastic constants to them, and apply the published formulas."}, "values": {"longitudinal_sound_speed_of_a_polycrystal_in_km/s": 6.42, "shear_sound_speed_of_a_polycrystal_in_km/s": 3.2, "Debye_mean_of_the_sound_speeds_in_km/s": 3.55, "highest_sound_speed_in_any_direction_in_km/s": 6.81, "lowest_sound_speed_in_any_direction_in_km/s": 2.52, "acoustic_impedance_of_a_polycrystal_in_MRayl": 30.0, "Debye_temperature_from_the_elastic_constants_in_K": 442, "least_lattice_thermal_conductivity_at_300_K_by_Cahill's_model_in_W/(m_K)": 1.06, "lattice_thermal_conductivity_at_300_K_by_Slack's_formula_in_W/(m_K)": null}, "structure": {"cell": {"a": 5.473}, "sites": [["Co", "4a", 0, 0, 0], ["Si", "8c", 0.25, 0.25, 0.25]], "relaxed_in": "vdW-DF2", "starting_structure": "a measured one from the Crystallography Open Database"}, "notes_on_the_results": {"notes": ["Sound, from the elastic constants by VASP's vdW-DF2: in a polycrystal 6.42 km/s lengthwise and 3.20 in shear, from a bulk modulus of 129 GPa, a shear modulus of 47.6 GPa and a density of 4.66 g/cm³. Its acoustic impedance is 30.0 MRayl.", "The three waves' speeds in km/s are 6.01, 3.75 and 3.75 along a. Over all directions they range from 2.52 to 6.81.", "Debye temperature: 442 K, from a mean speed of 3.55 km/s, which is over the single crystal's directions and weights the slowest waves most.", "Cahill's model gives 1.06 W/(m K) at 300 K for the conductivity that its lattice would have as a glass, which is roughly the least that it could have.", "In vdW-DF2 it is a metal, whose electrons carry and scatter heat, so Slack's estimate is left out."]}, "run_times": {"this_calculation": ["The learned potential PET-OMat, finite-difference Hessian to precondition DFT's relaxation, 2 runs (3 atoms): 7 s each on 4 vCPUs (AMD EPYC).", "VASP, vdW-DF2 relaxation in a fixed cell for the elastic constants, 2 runs (3 atoms, 19×19×19 k-mesh, 3 steps): 4.5 to 5.6 min each on 16 vCPUs (AMD EPYC).", "Together these used 2.7 vCPU-hours."]}}